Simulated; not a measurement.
{"formula": "Sc3Mg2Rh", "space_group": "Cmmm", "property": "relaxed structure and formation energy", "method": {"name": "r²SCAN", "program": "dft", "known_error": "On alloys and other crystals with few anions or none in our tests, it missed measured formation enthalpies by 0.05 eV per atom and volumes by 1.5% on average. Its competing phases and elements may have used any of our builds. Put on one zero, their energies agreed within 0.13 meV per atom in nine of ten, but about one magnetic run in fifty ended in another state."}, "notes": ["A learned potential took the relaxation's first steps, and DFT finished it. No distortion of lower symmetry was looked for, except any that an order of spins or orbitals brings, so the crystal may be unstable against one.", "The hull is built from a list of measured and predicted phases of these elements, in the same method. Most of those were relaxed by a learned potential and then loosely by DFT, which in a few left the potential's cell as it was.", "In our tests the cohesive energies of 22 transition metals missed by 0.4 eV per atom on average, and a compound carries its elements' errors in proportion.", "The states at the Fermi level are averaged over about 0.1 eV.", "A label such as Sc1 counts that element's sites, in the structure's order.", "The formation energy is relative to hcp Sc (ferromagnetic in r²SCAN, unlike the real metal; the moments lower that metal by about 40 meV per Sc atom), hcp Mg and fcc Rh.", "Our list of phases has no other structure of this formula, so none was compared."], "structure": {"cell": {"a": 4.749, "b": 14.179, "c": 7.394}, "sites": [["Sc", "4k", 0, 0, 0.2756], ["Sc", "8n", 0, 0.3245, 0.2873], ["Mg", "2b", 0.5, 0, 0], ["Mg", "2c", 0.5, 0, 0.5], ["Mg", "4i", 0, 0.1658, 0], ["Rh", "4j", 0, 0.1594, 0.5]], "relaxed_in": "r²SCAN", "before_relaxation": {"source": "a calculated one from the Alexandria database", "space_group": "Cmmm", "cell": {"a": 4.748, "b": 14.239, "c": 7.392}, "sites": [["Sc", "4k", 0, 0, 0.2739], ["Sc", "8n", 0, 0.3248, 0.2861], ["Mg", "2b", 0.5, 0, 0], ["Mg", "2c", 0.5, 0, 0.5], ["Mg", "4i", 0, 0.166, 0], ["Rh", "4j", 0, 0.1585, 0.5]]}}, "values": {"formation_energy_eV_per_atom": -0.375, "energy_above_hull_meV_per_atom": 11, "cohesive_energy_eV_per_atom": 3.87, "band_gap_eV": 0.0, "states_at_fermi_level_per_eV_per_atom": 0.61, "unenhanced_sommerfeld_coefficient_mJ_per_K2_per_mol_of_atoms": 1.43, "density_g_per_cm3": 3.82, "volume_Å3_per_atom": 20.75, "magnetic_order": "none", "dimensions_of_bonding": 3, "is_polar": false, "nearest_neighbours_Å": {"Sc–Rh": 2.8, "Sc–Mg": 2.9}, "neighbours": {"Sc1": "2 Rh at 2.80 Å, 6 Mg (2 at 2.90, 2 at 3.11 and 2 at 3.13 Å) and 5 Sc (1 at 3.32 and 4 at 3.44 Å)", "Sc2": "3 Rh (1 at 2.82 and 2 at 2.86 Å), 5 Mg at 2.94 to 3.27 Å and 5 Sc (1 at 3.15, 2 at 3.18 and 2 at 3.44 Å)", "Mg1": "8 Sc (4 at 3.13 and 4 at 3.27 Å) and 4 Mg at 3.34 Å", "Mg2": "8 Sc (4 at 2.90 and 4 at 2.94 Å) and 4 Rh at 3.28 Å", "Mg3": "8 Sc (2 at 3.09, 2 at 3.11 and 4 at 3.19 Å) and 4 Mg (2 at 3.34 and 2 at 3.37 Å)", "Rh": "8 Sc (2 at 2.80, 2 at 2.82 and 4 at 2.86 Å) and 2 Mg at 3.28 Å"}, "shortest_distances_of_other_pairs_Å": {"Rh–Rh": 3.5}, "lowest_mixture_of_other_formulas": [{"formula": "Sc11Rh4", "space_group": "Fm-3m", "share_of_atoms": 0.476, "formation_energy_eV_per_atom": -0.601, "structure_is_by_analogy": true}, {"formula": "ScMg3", "space_group": "P6_3/mmc", "share_of_atoms": 0.444, "formation_energy_eV_per_atom": -0.033, "structure_is_from": "the Materials Project"}, {"formula": "ScRh", "space_group": "Pm-3m", "share_of_atoms": 0.079, "formation_energy_eV_per_atom": -1.075, "structure_is_from": "the Materials Project"}], "energy_above_that_mixture_meV_per_atom": 11}, "notes_on_the_results": {"notes": ["The relaxed crystal is itself among the listed phases, one from Alexandria.", "No lower state came from starting with parallel or opposed spins."]}, "run_times": {"relaxation_and_ground_state": ["The learned potential PET-MAD, first guess at the structure, which DFT may not use (12 atoms): 8 s on 4 vCPUs (AMD EPYC).", "r²SCAN single point, 8 runs (12 atoms): from 13 s (144 k-points, light settings) to 39 s (144 k-points, spin-polarised, light settings) on 4 vCPUs (AMD EPYC), summing to 3.3 min.", "r²SCAN single point, 4 runs (12 atoms): from 13 s (384 k-points) to 17 s (144 k-points, spin-polarised, light settings) on 16 vCPUs (AMD EPYC), summing to 59 s.", "r²SCAN relaxation (12 atoms, 144 k-points, 5 steps): 10 s on 16 vCPUs (AMD EPYC).", "r²SCAN single point with band energies (12 atoms, 192 k-points, bands at 190 k-points): 9 s on 16 vCPUs (AMD EPYC).", "Together these used 35 vCPU-minutes."]}}